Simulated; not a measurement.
{"subject": "2H-MoTe₂ with Ta on 12.5% of the Mo sites (1.6×10²¹ cm⁻³)", "series": ["Dopants on 12.5% of the Mo sites of 2H-MoTe₂ (1.6×10²¹ cm⁻³)", "Ta on Mo in 2H-MoTe₂"], "host": {"name": "2H-MoTe₂", "space_group": "P6_3/mmc", "conventional_vectors_ang": {"a": [3.542, 0.0, 0.0], "b": [-1.771, 3.068, 0.0], "c": [0.0, 0.0, 14.181]}, "about": "Its lattice was relaxed beforehand in our DFT code, with r²SCAN+rVV10. It's the bulk layered crystal, and not a monolayer. Where the cell has several layers, only one holds a dopant.", "conduction_edge_at": "0.58 of the way from Γ to K", "valence_edge_at": "Γ"}, "cell": {"about": "One neutral dopant in a periodic cell with the undoped lattice, so the dopants form an ordered array, all of them substitutional, with no pairs, clusters or compensating defects. It doesn't show whether so much can be dissolved, or how much of it would be active in a real sample. In particular, one neutral dopant can't form a negative DX centre by taking another's electron.", "formula": "Mo7Te16Ta", "nearest_dopants_apart_ang": 7.1, "vectors_ang": [[3.542, -6.135, 0.0], [-3.542, -6.135, 0.0], [0.0, 0.0, -14.181]]}, "structure": {"method": "r²SCAN+rVV10 in VASP 6.6.1 (our patched build), on a k-mesh of 4×4×4, shifted off Γ, with our own optimiser. PBEsol first relaxed 6 starts with no symmetry in a cell of 72 atoms: the dopant on its site, with its neighbours moved out or in, with a bond broken in either of two ways, and shaken. r²SCAN+rVV10 then relaxed the lowest few there, each with the symmetry that it nearly had, and the best once more with no symmetry and a bond stretched. The lowest, and up to three others that might be lower at this concentration, were then relaxed in this cell. A form with less symmetry is taken only if it's lower by about 0.03 eV. In r²SCAN+rVV10, a dopant whose valence differs from the replaced atom's began with a moment, and unless one is given lost it, or was lower without it. A hybrid's own relaxation, which wasn't run, might trap a carrier that this leaves free.", "site": "Mo site, beside 6 Te", "point_group": "-6m2", "keeps_the_site's_symmetry": true, "dopant's_move_ang": 0.0, "bonds_ang": ["Te 2.755", "Te 2.755", "Te 2.755", "Te 2.755", "Te 2.755", "Te 2.755"], "the_replaced_atom's_bonds_ang": ["Te 2.722", "Te 2.722", "Te 2.722", "Te 2.722", "Te 2.722", "Te 2.722"], "atoms_near_the_dopant_ang": ["Ta 0.000 0.000 0.000", "Te 0.000 2.067 1.821", "Te 0.000 2.067 -1.821", "Te -1.790 -1.034 1.821", "Te -1.790 -1.034 -1.821", "Te 1.790 -1.034 1.821", "Te 1.790 -1.034 -1.821"]}, "lattice_strain": {"method": "r²SCAN+rVV10 in VASP 6.6.1 (our patched build): the doped cell's stress, less the undoped cell's and corrected for the plane waves' cutoff and the forces left on its atoms, over the host's stiffness. This is the strain that would free the cell, to first order, averaged over the dopant's orientations. It includes the free carriers' own effect. The bands below are at the undoped lattice, and the gap's further change is the undoped host's under this strain, in r²SCAN+rVV10.", "known_error": "Against measured lattices, for 17 dopants in Si, Ge, diamond, GaAs, GaSb and two oxides, the median error in the strain over the dopants' density was 0.25 Å³, or 9%, with every sign right, which passed our check. In those oxides, Nb's in SrTiO₃ was 1% too large, and Sn's in In₂O₃ 37% too small. It has no layered host. ", "mean_linear_strain_percent": 0.111, "by_axis_percent": {"across c": 0.669, "along c": -1.005}, "linear_strain_over_the_dopants'_density_ang3": 0.68, "gap's_further_change_eV": -0.07}, "bands": {"method": "Each method is a self-consistent run in VASP 6.6.1 (our patched build) on the structure above, with a Gaussian smearing of 0.08 eV and no spin–orbit coupling. Our own script unfolds its orbitals by projecting them on the host's Bloch states. A doped cell's band edge is where most of the weight of the host's edge state has gone, so the dopant's own states may lie in the gap beyond it. Where the dopant splits degenerate states, an edge or valley is the mean of those that fold onto one k-point of the cell. Changes are from the same cell with no dopant, and an edge's own shift is against the mean potential at the cores of the host's atoms beyond the dopant's neighbours. A share on an atom is that of the weight within all the atoms' spheres. Carriers count as free where over half of their orbital (or 35%, if that gives a whole number of them) lies on the host's few states nearest the edge, or nearly all on its nearest dozen, and the edge itself holds some. Two filled orbitals that share one such state evenly count as one. The plane waves reach 330 eV, with the PAW files Mo_sv, Ta_pv and Te_GW. The undoped host's Fermi surface for that many carriers comes from fine k-meshes of its primitive cell, in the same method, at 0 K, and gives the rigid bands' values. The unfolded band's shift and slope at 4 pairs of k-points then give the values with the dopant, and those with the same carriers in a uniform background in its place. Those points lie away from the array's Bragg planes, on HSE06's surface for the nearest of 0.5, 1, 2 or 3 carriers in the cell. An ordered array also slows an orbital just by mixing in the host's states that it folds nearby, as a random alloy wouldn't. So the slope is divided by that which the same mixture of up to 14 of the nearest would have in the rigid bands. The Fermi level and the edges keep the array's repulsion between those states, except among nearly level ones, whose mean is taken. The optical mass is ne²/ε₀ωp², with ωp unscreened, so a measured plasma edge lies lower by about √ε∞. It has no enhancement by phonons. None of these functionals has the carriers' dynamical screening, which narrows a real doped crystal's gap, and only the hybrid has part of their exchange. The absorption edge is the lowest vertical transition that the carriers don't block, whether or not it's allowed, with no excitons or band tails. The band that holds no carriers is taken to shift as its edge does.", "known_error": "The masses missed our check against measured plasma energies: for 10 pairs of host and dopant, HSE06's median error was 32%, and the meta-GGAs' 19 to 34%. In HSE06, Mo in In₂O₃ got no mass, and counts as a miss. P in Ge was within 1%, Sn in In₂O₃ about 10% too light, C in GaAs 45% too heavy, and Nb in SrTiO₃ 65% too light. Two labs' masses for Al in ZnO themselves differ by a factor of 1.8. The rise of the absorption edge, or of the Fermi level over the valence edge, missed our check: for 10 donors in oxides and GaN, HSE06's was always above the measured one, by a median of 0.24 eV, or 82%, and the meta-GGAs' by 0.23 to 0.29 eV. It had the right order in 39 of the 41 pairs of one lab's samples that differ by over 0.05 eV. The gap's narrowing by carriers missed our check: for Si in β-Ga₂O₃ and Zn in GaAs, HSE06 gave only about 12% of that inferred from measurements, and the meta-GGAs about 5%. In our tests on F in ZnO and Al in Si, a cutoff of 620 eV with finer grids moved the meta-GGAs' change of gap, Fermi level and mass by at most 1%. For Al in 54 atoms of Si, a finer k-mesh moved HSE06's by 3%, 1% and under 1%. The array's shape matters. For 147 dopants in two shapes of cell, scaled to one concentration, r²SCAN's change of gap differed by a median of 0.012 eV (28% of it), and for one in ten by over 0.04 eV, or more than its own size. Between two shapes of cell, for 120 donors and acceptors in r²SCAN, the dopant's effect on the Fermi level differed by a median of 0.006 eV (2% of its depth), and for one in ten by over 0.04 eV (9%). Its effect on the mass differed by under 4% of the mass for nine in ten. ", "HSE06, a screened hybrid": {"k_mesh": "3×3×3, through Γ", "spin": "It was started with a moment, and the array's moments are all parallel. An edge's level is the two spins' mean.", "outcome": "Each dopant gives 1 free hole to the host's valence band, or 1.6×10²¹ cm⁻³.", "moment_bohr_magnetons": {"in_the_dopant's_sphere": 0.04, "in_its_neighbours'": -0.01}, "undoped_gap_eV": 1.181, "gap_change_eV": -0.092, "conduction_edge": {"shift_eV": 0.092, "weight_kept_percent": 93, "on_the_dopant_percent": 2.9, "minority_spin_over_majority_eV": 0.023}, "valence_edge": {"shift_eV": 0.184, "weight_kept_percent": 90, "on_the_dopant_percent": 7.7, "split_in_the_minority_spin_between": [{"shift_eV": -0.674, "weight_percent": 7}, {"shift_eV": 0.228, "weight_percent": 90}], "minority_spin_over_majority_eV": 0.087}, "next_valleys": [{"band": "conduction", "at": "K", "from_the_edge_when_undoped_eV": 0.175, "change_eV": 0.025}, {"band": "valence", "at": "K", "from_the_edge_when_undoped_eV": 0.054, "change_eV": -0.091}], "free_holes": {"with_the_dopant": {"optical_mass_in_electron_masses": 1.21, "unscreened_plasma_energy_eV": 1.36}, "undoped_in_a_uniform_background": {"gap_change_eV": -0.039, "fermi_level_below_the_valence_edge_eV": 0.252, "optical_mass_in_electron_masses": 1.22, "unscreened_plasma_energy_eV": 1.36}, "undoped_with_rigid_bands": {"fermi_level_below_the_valence_edge_eV": 0.238, "optical_mass_in_electron_masses": 1.28, "optical_mass_by_axis": {"across c": 1.03, "along c": 2.46}, "unscreened_plasma_energy_eV": 1.32, "states_at_the_fermi_level_per_eV_cm3": 1.8e+22}}, "band_at_the_fermi_surface": {"slope_over_the_undoped_band's": 1.06, "at_each_pair_of_k_points": [1.08, 1.07, 1.04], "with_only_the_seven_nearest_put_down_to_the_array": 1.05, "with_the_array's_own_slowing": 0.99, "weight_kept_percent": 71, "on_the_dopant_percent": 11.0, "mostly_in_its_shell": "d", "on_the_replaced_atom_when_undoped_percent": 9.9}, "notes": ["At some of the sampled k-points the unfolded band isn't well defined, and the values rest on the others.", "It's given no Fermi level with the dopant, since in such layered cells the sampled k-points often disagree with the cell's own k-mesh. Its mass rests on the same points, and so is uncertain.", "The mass with the dopant is rough, and may change much with the cell, since the band keeps only 66% of its weight at the sampled k-points."]}, "r²SCAN, a meta-GGA": {"k_mesh": "6×6×6, shifted off Γ", "spin": "It was started with a moment, and lost it.", "outcome": "Each dopant gives 1 free hole to the host's valence band, or 1.6×10²¹ cm⁻³.", "undoped_gap_eV": 0.878, "gap_change_eV": -0.049, "conduction_edge": {"shift_eV": 0.088, "weight_kept_percent": 92, "on_the_dopant_percent": 2.9}, "valence_edge": {"shift_eV": 0.137, "weight_kept_percent": 93, "on_the_dopant_percent": 7.8}, "next_valleys": [{"band": "conduction", "at": "K", "from_the_edge_when_undoped_eV": 0.139, "change_eV": 0.032}, {"band": "valence", "at": "K", "from_the_edge_when_undoped_eV": 0.071, "change_eV": -0.062}], "free_holes": {"with_the_dopant": {"optical_mass_in_electron_masses": 1.5, "unscreened_plasma_energy_eV": 1.22}, "undoped_in_a_uniform_background": {"gap_change_eV": 0.011, "fermi_level_below_the_valence_edge_eV": 0.228, "optical_mass_in_electron_masses": 1.43, "unscreened_plasma_energy_eV": 1.25}, "undoped_with_rigid_bands": {"fermi_level_below_the_valence_edge_eV": 0.226, "optical_mass_in_electron_masses": 1.41, "optical_mass_by_axis": {"across c": 1.14, "along c": 2.76}, "unscreened_plasma_energy_eV": 1.26, "states_at_the_fermi_level_per_eV_cm3": 2.1e+22}, "rigid_bands'_change_with_spin_orbit_coupling": {"fermi_level's_depth_eV": -0.008, "optical_mass_percent": 11}}, "band_at_the_fermi_surface": {"slope_over_the_undoped_band's": 0.94, "at_each_pair_of_k_points": [0.95, 0.95, 0.93], "with_only_the_seven_nearest_put_down_to_the_array": 0.94, "with_the_array's_own_slowing": 0.89, "weight_kept_percent": 71, "on_the_dopant_percent": 11.0, "mostly_in_its_shell": "d", "on_the_replaced_atom_when_undoped_percent": 10.0}, "notes": ["At some of the sampled k-points the unfolded band isn't well defined, and the values rest on the others.", "It's given no Fermi level with the dopant, since in such layered cells the sampled k-points often disagree with the cell's own k-mesh. Its mass rests on the same points, and so is uncertain.", "It may also have a state with a moment, as another method does. Their energies weren't compared."]}, "TASK, a meta-GGA made for band gaps": {"k_mesh": "6×6×6, shifted off Γ", "spin": "It was started with a moment, and the array's moments are all parallel. An edge's level is the two spins' mean.", "outcome": "Each dopant gives 1 free hole to the host's valence band, or 1.6×10²¹ cm⁻³.", "moment_bohr_magnetons": {"cell": 0.39, "in_the_dopant's_sphere": 0.04, "in_its_neighbours'": -0.03}, "undoped_gap_eV": 1.085, "gap_change_eV": -0.067, "conduction_edge": {"shift_eV": 0.083, "weight_kept_percent": 91, "on_the_dopant_percent": 1.9, "minority_spin_over_majority_eV": 0.029}, "valence_edge": {"shift_eV": 0.15, "weight_kept_percent": 91, "on_the_dopant_percent": 8.3, "minority_spin_over_majority_eV": 0.066}, "next_valleys": [{"band": "conduction", "at": "K", "from_the_edge_when_undoped_eV": 0.027, "change_eV": 0.043}, {"band": "valence", "at": "K", "from_the_edge_when_undoped_eV": 0.038, "change_eV": -0.059}], "free_holes": {"with_the_dopant": {"optical_mass_in_electron_masses": 1.4, "unscreened_plasma_energy_eV": 1.27}, "undoped_in_a_uniform_background": {"gap_change_eV": 0.007, "fermi_level_below_the_valence_edge_eV": 0.234, "absorption_edge's_rise_eV": 0.208, "optical_mass_in_electron_masses": 1.28, "unscreened_plasma_energy_eV": 1.32}, "undoped_with_rigid_bands": {"fermi_level_below_the_valence_edge_eV": 0.224, "absorption_edge's_rise_eV": 0.19, "optical_mass_in_electron_masses": 1.26, "optical_mass_by_axis": {"across c": 1.0, "along c": 2.51}, "unscreened_plasma_energy_eV": 1.33, "states_at_the_fermi_level_per_eV_cm3": 1.6e+22}}, "band_at_the_fermi_surface": {"slope_over_the_undoped_band's": 0.95, "at_each_pair_of_k_points": [0.96, 0.96, 0.94], "with_only_the_seven_nearest_put_down_to_the_array": 0.94, "with_the_array's_own_slowing": 0.89, "weight_kept_percent": 69, "on_the_dopant_percent": 11.0, "mostly_in_its_shell": "d", "on_the_replaced_atom_when_undoped_percent": 10.0}, "notes": ["At some of the sampled k-points the unfolded band isn't well defined, and the values rest on the others.", "It's given no Fermi level with the dopant, since in such layered cells the sampled k-points often disagree with the cell's own k-mesh. Its mass rests on the same points, and so is uncertain.", "The mass with the dopant is rough, and may change much with the cell, since the band keeps only 66% of its weight at the sampled k-points.", "It's given no absorption edge with the dopant, since the conduction band wasn't followed at that transition's k-point."]}, "LAK, a meta-GGA made for gaps and bonding": {"k_mesh": "6×6×6, shifted off Γ", "spin": "It was started with a moment, and the array's moments are all parallel. An edge's level is the two spins' mean.", "outcome": "Each dopant gives 1 free hole to the host's valence band, or 1.6×10²¹ cm⁻³.", "moment_bohr_magnetons": {"cell": 0.35, "in_the_dopant's_sphere": 0.02, "in_its_neighbours'": -0.01}, "undoped_gap_eV": 0.942, "gap_change_eV": -0.052, "conduction_edge": {"shift_eV": 0.088, "weight_kept_percent": 92, "on_the_dopant_percent": 2.8, "minority_spin_over_majority_eV": 0.023}, "valence_edge": {"shift_eV": 0.14, "weight_kept_percent": 92, "on_the_dopant_percent": 7.5, "minority_spin_over_majority_eV": 0.063}, "next_valleys": [{"band": "conduction", "at": "K", "from_the_edge_when_undoped_eV": 0.171, "change_eV": 0.03}, {"band": "valence", "at": "K", "from_the_edge_when_undoped_eV": 0.025, "change_eV": -0.053}], "free_holes": {"with_the_dopant": {"optical_mass_in_electron_masses": 1.48, "unscreened_plasma_energy_eV": 1.23}, "undoped_in_a_uniform_background": {"gap_change_eV": -0.002, "fermi_level_below_the_valence_edge_eV": 0.226, "optical_mass_in_electron_masses": 1.39, "unscreened_plasma_energy_eV": 1.27}, "undoped_with_rigid_bands": {"fermi_level_below_the_valence_edge_eV": 0.211, "optical_mass_in_electron_masses": 1.37, "optical_mass_by_axis": {"across c": 1.11, "along c": 2.56}, "unscreened_plasma_energy_eV": 1.28, "states_at_the_fermi_level_per_eV_cm3": 1.7e+22}}, "band_at_the_fermi_surface": {"slope_over_the_undoped_band's": 0.95, "at_each_pair_of_k_points": [0.96, 0.96, 0.93], "with_only_the_seven_nearest_put_down_to_the_array": 0.94, "with_the_array's_own_slowing": 0.9, "weight_kept_percent": 73, "on_the_dopant_percent": 10.0, "mostly_in_its_shell": "d", "on_the_replaced_atom_when_undoped_percent": 10.0}, "notes": ["At some of the sampled k-points the unfolded band isn't well defined, and the values rest on the others.", "It's given no Fermi level with the dopant, since in such layered cells the sampled k-points often disagree with the cell's own k-mesh. Its mass rests on the same points, and so is uncertain.", "The mass with the dopant is rough, and may change much with the cell, since the band keeps only 70% of its weight at the sampled k-points."]}}, "run_times": ["PBEsol relaxation of a doped cell in VASP, 6 runs (72 atoms): 772 to 1,852 s each on 16 vCPUs (AMD EPYC, Intel Xeon).", "r²SCAN+rVV10 relaxation of a doped cell in VASP, 2 runs (72 atoms): 1,416 to 3,960 s each on 32 vCPUs (AMD EPYC).", "r²SCAN+rVV10 relaxation of a doped cell in VASP, 2 runs (24 atoms): 476 to 723 s each on 16 vCPUs (Intel Xeon).", "r²SCAN bands of the doped cell in VASP, 2 runs (24 atoms): 703 to 887 s each on 16 vCPUs (Intel Xeon).", "r²SCAN+rVV10 stress of the doped cell in VASP (24 atoms): 1,287 s on 16 vCPUs (Intel Xeon).", "r²SCAN+rVV10 stress of the undoped cell in VASP (24 atoms): 532 s on 16 vCPUs (AMD EPYC).", "r²SCAN bands of the undoped cell in VASP (24 atoms): 347 s on 16 vCPUs (AMD EPYC).", "r²SCAN bands of the undoped cell with carriers in a uniform background in VASP (24 atoms): 326 s on 16 vCPUs (Intel Xeon).", "TASK bands of the doped cell in VASP (24 atoms): 600 s on 16 vCPUs (AMD EPYC).", "TASK bands of the undoped cell in VASP (24 atoms): 310 s on 16 vCPUs (Intel Xeon).", "TASK bands of the undoped cell with carriers in a uniform background in VASP (24 atoms): 365 s on 16 vCPUs (Intel Xeon).", "LAK bands of the doped cell in VASP (24 atoms): 648 s on 16 vCPUs (AMD EPYC).", "LAK bands of the undoped cell in VASP (24 atoms): 330 s on 16 vCPUs (Intel Xeon).", "LAK bands of the undoped cell with carriers in a uniform background in VASP (24 atoms): 311 s on 16 vCPUs (Intel Xeon).", "HSE06 bands of the doped cell in VASP (24 atoms): 5,485 s on 32 vCPUs (AMD EPYC).", "HSE06 bands of the undoped cell in VASP (24 atoms): 2,452 s on 32 vCPUs (AMD EPYC).", "HSE06 bands of the undoped cell with carriers in a uniform background in VASP (24 atoms): 2,208 s on 32 vCPUs (AMD EPYC)."]}